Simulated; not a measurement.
{"material": "amorphous SiO₂/largely crystalline HfO₂ with an oxide layer of 75% Mo and 25% Sc", "family": "dipole layers between amorphous silica and largely crystalline hafnia", "design": {"dopant": "Sc", "codopant": "Mo", "share": 75}, "added_cations_1e14_per_cm2": {"Mo": 5.44, "Sc": 1.81}, "method": "Learned potentials made this structure. NEP89 quenched the two films, and PET-MAD relaxed them, and then, with every mass set to 25 u, melted the middle of the stack at 5000 K, held it at 3200 K for 4.5 ps, cooled it to 1400 K in 9 ps and then to 100 K, and relaxed it. r²SCAN at 500 eV (PAW, Γ point, dipole correction) then relaxed it for up to 12 steps, towards 0.12 eV/Å. Atoms tagged 0 stayed where the potentials put them, and those tagged 2 moved as one body. The undoped stacks' and crystalline oxides' values were calculated beforehand in the DFT code, with the same PAW files. A threshold shift is the vacuum step of a blank, which is the same stack with a layer of HfO₂, less this stack's.", "check_against_measurements": "This method missed its check: for six elements, differences between mean shifts were 0.32 V off, where 0.25 was allowed and predicting no change gives 0.44. That supports a large change's direction, and not its size. The other quantities are unchecked. No measured shift was compared for Mo. Measured with Sc alone, in other stacks: −0.05 V for a whole film of its oxide, with fixed charge taken out (Adachi et al., ECS Transactions 11(4), 157, 2007).", "limits": "There is no silicon channel, gate metal or fixed charge, and the layer was put at the interface by hand. The potentials have no explicit long-range electrostatics. PET-MAD's energies favour large dipoles more than r²SCAN's do, so it probably exaggerates differences between layers. The slab's free faces can set its gap. The melt's height is fixed by an assumed volume for each oxide, which the added thickness mostly repeats.", "note": "This is one small glass. Its step scatters from glass to glass by 0.6 to 1.2 V, depending on the layer, so only the mean of many is a prediction. A state's shares are as the DFT code divides it among the atoms, and another division would give other shares.", "zero_of_the_shifts": "The blank only adds HfO₂ to HfO₂, which should shift nothing, yet its vacuum step lies 0.26 ± 0.05 V from that of the stack with no layer, for an unknown cause. So the zero of these shifts is unsure by about that much, and those from the blank were mostly more negative than the measured ones. This layer's mean shift is negative from the blank and positive from the stack with no layer, so the calculation doesn't show which way it moves a threshold.", "threshold_shift_of_all_cells_V": {"mean": -0.142, "standard_error": 0.07, "cells": 127, "mean_from_the_stack_with_no_layer": 0.121}, "r2SCAN": {"vacuum_step_hafnia_less_silica_eV": 0.164, "slab_gap_eV": 1.935, "highest_filled_state_shares": {"Si": 0.0, "O": 0.95, "Hf": 0.05, "Mo": 0.0, "Sc": 0.0}, "lowest_empty_state_shares": {"Si": 0.01, "O": 0.38, "Hf": 0.05, "Mo": 0.56, "Sc": 0.0}, "threshold_shift_V": -1.704, "largest_force_left_eV_per_angstrom": 0.151, "dopants": {"Mo": {"effective_coordination_number": 3.92, "oxygen_bond_angstrom": 1.779, "share_of_its_oxygens_on_Si": 0.16, "share_of_its_oxygens_on_Hf": 0.6}, "Sc": {"effective_coordination_number": 4.12, "oxygen_bond_angstrom": 2.025, "share_of_its_oxygens_on_Si": 0.56, "share_of_its_oxygens_on_Hf": 0.33}}, "Si_O_Si_bridges": 43, "oxygens_on_one_Si": 10, "O_O_bonds": 0}, "structure_from_the_learned_potentials": {"cell_angstrom": [10.5, 10.5, 31.0], "elements": "Si O Si O O O O Si Si Si O Si Si O O O O O Si O O O Si Si O O Si O O Si Si O Si O O O O O Si O O Si O O O O O Si Si O O O O Si Si O O O O O O Si Si O O O O Si O Si O O O Hf Hf O Hf Hf O Hf Hf O O O O O O O O O Hf Hf Hf O O O O O O O Hf Hf Hf Hf O O O O Hf O O O Hf O O Hf O O O O O Hf O O O O O Hf O O O O Hf O Hf Hf Hf Hf O O O O O Hf O Mo O O Mo O Sc O Mo O Sc O O O O O O Mo O O O Mo O O O O O O Mo", "tags": "11111001000011011001110101010110000100111000010100101100000111001011101122211121121121111122211112121112121211111212221211212212111211111211122111111111111111111111111111111", "positions_angstrom": [[6.34, 6.838, 9.915], [8.501, 1.835, 12.761], [0.661, 3.805, 10.841], [3.51, 1.738, 12.468], [7.087, 0.646, 9.69], [4.228, 0.771, 6.278], [3.615, 0.023, 8.632], [0.438, 6.619, 10.36], [8.544, 1.323, 6.393], [1.654, 8.799, 6.898], [7.317, 7.693, 6.375], [6.32, 3.353, 6.43], [7.406, 5.824, 12.817], [7.307, 3.053, 10.465], [10.498, 6.438, 8.819], [6.767, 6.107, 11.324], [10.405, 5.196, 10.997], [3.289, 8.769, 6.729], [4.272, 9.977, 7.247], [6.565, 8.42, 10.235], [0.649, 0.399, 12.59], [8.801, 6.613, 13.019], [1.027, 1.058, 6.109], [6.381, 2.119, 9.46], [3.034, 5.487, 8.294], [4.926, 1.97, 10.091], [7.544, 6.204, 7.017], [10.13, 7.803, 11.126], [8.376, 9.32, 8.258], [4.997, 1.141, 12.565], [7.477, 2.858, 12.086], [3.107, 3.1, 7.404], [0.102, 6.146, 7.239], [7.594, 2.522, 5.845], [7.888, 10.376, 5.978], [10.274, 2.47, 10.941], [9.104, 5.886, 6.71], [1.35, 9.315, 8.439], [1.025, 9.704, 13.677], [9.694, 0.048, 10.286], [2.09, 6.67, 10.464], [2.081, 4.222, 7.939], [1.308, 1.248, 7.714], [0.946, 4.78, 6.932], [2.177, 1.953, 5.331], [1.808, 3.669, 11.961], [8.712, 1.345, 8.038], [6.306, 8.951, 11.74], [7.343, 9.203, 6.978], [6.665, 4.953, 6.437], [5.963, 2.464, 12.647], [1.139, 9.95, 5.851], [5.563, 10.376, 11.763], [3.439, 5.895, 9.819], [8.544, 0.18, 9.162], [5.803, 9.532, 7.37], [6.145, 2.661, 7.908], [0.892, 7.412, 6.589], [7.179, 6.339, 8.596], [7.82, 4.277, 12.788], [1.509, 3.664, 9.406], [0.26, 0.932, 11.131], [2.012, 0.276, 8.826], [4.918, 3.121, 5.593], [2.218, 8.714, 12.932], [10.025, 1.533, 5.749], [1.726, 0.881, 10.296], [9.238, 8.069, 12.504], [3.894, 4.626, 10.66], [3.613, 2.255, 6.104], [4.737, 6.835, 9.664], [7.814, 8.911, 12.386], [2.03, 9.652, 23.82], [9.036, 7.98, 24.951], [0.296, 5.544, 23.342], [3.882, 3.701, 18.105], [9.08, 2.651, 22.738], [8.767, 2.674, 18.767], [9.045, 4.554, 23.848], [2.332, 3.763, 13.934], [5.36, 7.803, 21.079], [7.286, 6.735, 25.078], [9.134, 7.194, 19.362], [7.345, 1.052, 22.533], [5.534, 1.588, 24.525], [10.22, 8.73, 13.594], [7.137, 8.788, 21.59], [7.741, 10.002, 17.293], [0.512, 8.948, 21.297], [5.417, 1.656, 20.868], [3.777, 0.253, 24.358], [7.278, 0.252, 24.369], [5.533, 7.989, 24.944], [5.665, 9.644, 19.724], [3.769, 3.594, 22.345], [7.078, 3.728, 18.212], [3.724, 0.998, 22.528], [3.788, 9.175, 25.661], [8.97, 9.845, 20.306], [9.036, 1.584, 24.541], [0.264, 0.394, 20.475], [2.018, 10.305, 17.208], [3.565, 0.43, 20.492], [3.796, 5.547, 23.341], [1.531, 6.817, 19.227], [2.035, 1.588, 24.523], [7.517, 6.19, 21.347], [2.025, 7.082, 23.144], [7.084, 5.488, 19.451], [3.745, 6.377, 21.432], [9.19, 4.607, 19.383], [5.793, 6.971, 19.376], [2.038, 2.619, 22.725], [5.546, 4.561, 23.838], [1.981, 1.69, 20.802], [0.275, 0.25, 24.368], [5.527, 7.081, 23.138], [3.786, 6.733, 25.081], [7.167, 2.956, 15.019], [0.282, 9.17, 25.669], [9.047, 2.175, 16.729], [7.223, 0.206, 20.715], [7.276, 9.173, 25.669], [4.247, 1.052, 18.684], [2.045, 4.558, 23.839], [0.286, 6.73, 25.088], [7.313, 3.576, 22.398], [7.301, 5.545, 23.34], [0.313, 3.619, 22.331], [9.365, 0.346, 15.12], [2.943, 5.806, 13.386], [5.535, 9.653, 23.809], [5.533, 2.728, 19.082], [0.239, 6.314, 21.406], [5.504, 10.045, 17.77], [9.055, 7.956, 21.276], [5.53, 2.683, 22.742], [2.032, 7.984, 24.949], [1.877, 10.216, 19.24], [2.185, 4.541, 15.923], [0.196, 1.016, 22.512], [9.039, 7.077, 23.143], [9.03, 9.648, 23.823], [1.997, 7.519, 21.138], [3.737, 9.453, 17.152], [9.288, 0.209, 16.911], [4.875, 5.76, 16.461], [5.255, 0.638, 14.156], [2.286, 3.564, 17.397], [0.088, 9.48, 17.134], [3.324, 2.77, 10.708], [1.081, 4.099, 18.556], [3.531, 7.506, 13.346], [6.521, 6.202, 14.148], [9.271, 2.293, 14.571], [6.007, 8.365, 16.454], [9.113, 1.987, 20.689], [7.146, 1.348, 18.982], [2.027, 1.849, 16.954], [5.114, 7.991, 12.459], [10.351, 6.102, 17.201], [6.246, 6.648, 16.045], [0.605, 3.077, 14.333], [10.107, 1.039, 18.531], [3.57, 8.944, 21.077], [5.626, 2.176, 15.1], [4.169, 3.178, 14.855], [5.643, 1.428, 16.685], [5.755, 4.27, 20.283], [3.834, 7.844, 14.938], [7.455, 6.133, 17.187], [1.619, 10.146, 15.076], [10.44, 6.007, 18.868]]}, "structure_after_r2SCAN": {"cell_angstrom": [10.5, 10.5, 31.0], "elements": "Si O Si O O O O Si Si Si O Si Si O O O O O Si O O O Si Si O O Si O O Si Si O Si O O O O O Si O O Si O O O O O Si Si O O O O Si Si O O O O O O Si Si O O O O Si O Si O O O Hf Hf O Hf Hf O Hf Hf O O O O O O O O O Hf Hf Hf O O O O O O O Hf Hf Hf Hf O O O O Hf O O O Hf O O Hf O O O O O Hf O O O O O Hf O O O O Hf O Hf Hf Hf Hf O O O O O Hf O Mo O O Mo O Sc O Mo O Sc O O O O O O Mo O O O Mo O O O O O O Mo", "tags": "11111001000011011001110101010110000100111000010100101100000111001011101122211121121121111122211112121112121211111212221211212212111211111211122111111111111111111111111111111", "positions_angstrom": [[6.346, 6.852, 9.895], [8.159, 1.842, 12.755], [0.69, 3.778, 10.854], [3.452, 1.238, 12.238], [7.088, 0.675, 9.672], [4.228, 0.771, 6.278], [3.615, 0.023, 8.632], [0.48, 6.624, 10.351], [8.544, 1.323, 6.393], [1.654, 8.799, 6.898], [7.317, 7.693, 6.375], [6.32, 3.353, 6.43], [7.388, 5.856, 12.808], [7.156, 3.119, 10.445], [10.498, 6.438, 8.819], [6.805, 6.145, 11.302], [10.503, 5.208, 11.026], [3.289, 8.769, 6.729], [4.272, 9.977, 7.247], [6.583, 8.435, 10.184], [0.525, 0.511, 12.574], [8.845, 6.536, 13.026], [1.027, 1.058, 6.109], [6.324, 2.112, 9.437], [3.034, 5.487, 8.294], [4.834, 1.946, 9.937], [7.544, 6.204, 7.017], [10.167, 7.782, 11.145], [8.376, 9.32, 8.258], [4.971, 1.024, 12.555], [7.21, 2.9, 12.06], [3.107, 3.1, 7.404], [0.102, 6.146, 7.239], [7.594, 2.522, 5.845], [7.888, 10.376, 5.978], [10.204, 2.507, 10.906], [9.104, 5.886, 6.71], [1.35, 9.315, 8.439], [0.932, 9.851, 13.648], [9.668, 0.038, 10.288], [2.126, 6.744, 10.425], [2.081, 4.222, 7.939], [1.308, 1.248, 7.714], [0.946, 4.78, 6.932], [2.177, 1.953, 5.331], [1.78, 3.555, 12.031], [8.712, 1.345, 8.038], [6.35, 8.918, 11.706], [7.343, 9.203, 6.978], [6.665, 4.953, 6.437], [5.632, 2.55, 12.5], [1.139, 9.95, 5.851], [5.833, 10.412, 11.825], [3.45, 5.892, 9.82], [8.544, 0.18, 9.162], [5.803, 9.532, 7.37], [6.145, 2.661, 7.908], [0.892, 7.412, 6.589], [7.179, 6.339, 8.596], [7.632, 4.269, 12.844], [1.528, 3.669, 9.417], [0.214, 0.978, 11.091], [2.012, 0.276, 8.826], [4.918, 3.121, 5.593], [2.143, 8.939, 12.803], [10.025, 1.533, 5.749], [1.662, 0.894, 10.265], [9.274, 8.009, 12.522], [3.856, 4.666, 10.735], [3.613, 2.255, 6.104], [4.755, 6.819, 9.629], [7.823, 8.774, 12.388], [1.337, 9.399, 23.611], [8.343, 7.728, 24.741], [-0.396, 5.291, 23.132], [3.308, 3.691, 18.044], [8.374, 2.403, 22.55], [8.087, 2.484, 18.6], [8.353, 4.302, 23.638], [1.83, 4.234, 14.01], [4.724, 7.552, 20.871], [6.594, 6.483, 24.869], [8.43, 6.971, 19.184], [6.632, 0.822, 22.343], [4.842, 1.336, 24.315], [10.212, 8.756, 13.592], [6.479, 8.597, 21.386], [7.44, 10.106, 16.715], [-0.143, 8.718, 21.11], [4.766, 1.392, 20.642], [3.084, 0.0, 24.148], [6.586, -0.0, 24.159], [4.841, 7.736, 24.734], [5.068, 9.429, 19.451], [3.075, 3.352, 22.132], [6.398, 3.492, 18.066], [3.065, 0.778, 22.328], [3.096, 8.922, 25.451], [8.33, 9.6, 20.058], [8.344, 1.332, 24.331], [-0.372, 0.128, 20.276], [1.844, 10.409, 17.166], [2.918, 0.197, 20.328], [3.104, 5.295, 23.131], [0.853, 6.681, 19.022], [1.343, 1.336, 24.313], [6.803, 5.994, 21.162], [1.332, 6.829, 22.934], [6.418, 5.238, 19.306], [3.073, 6.146, 21.213], [8.528, 4.361, 19.268], [5.137, 6.709, 19.163], [1.344, 2.384, 22.533], [4.854, 4.308, 23.628], [1.307, 1.436, 20.632], [-0.417, -0.002, 24.158], [4.834, 6.828, 22.928], [3.094, 6.481, 24.872], [6.544, 3.204, 15.041], [-0.411, 8.918, 25.459], [8.629, 2.277, 16.588], [6.608, 0.006, 20.507], [6.583, 8.921, 25.46], [3.42, 0.932, 18.473], [1.353, 4.306, 23.63], [-0.406, 6.477, 24.878], [6.62, 3.345, 22.202], [6.609, 5.292, 23.131], [-0.391, 3.368, 22.116], [9.371, 0.677, 14.87], [2.573, 6.092, 13.305], [4.843, 9.401, 23.599], [4.833, 2.513, 18.905], [-0.433, 6.076, 21.167], [5.236, 9.952, 17.562], [8.392, 7.748, 21.088], [4.84, 2.438, 22.546], [1.34, 7.731, 24.74], [1.298, 9.965, 19.08], [1.68, 4.745, 16.013], [-0.52, 0.768, 22.29], [8.347, 6.825, 22.933], [8.337, 9.395, 23.614], [1.361, 7.3, 20.939], [3.479, 9.43, 16.902], [9.044, 0.297, 16.596], [4.463, 5.705, 16.048], [5.183, 0.709, 14.179], [1.693, 3.627, 17.399], [-0.154, 9.611, 16.839], [3.392, 2.733, 10.886], [0.534, 4.018, 18.657], [3.397, 7.699, 13.17], [6.459, 6.327, 14.064], [8.861, 2.602, 14.514], [5.782, 8.223, 16.501], [8.266, 1.696, 20.499], [6.428, 1.029, 18.659], [1.419, 1.965, 16.826], [5.024, 8.047, 12.293], [9.688, 5.759, 17.097], [5.926, 6.547, 15.92], [0.054, 3.581, 14.175], [9.525, 0.956, 18.39], [2.957, 8.71, 20.884], [5.066, 2.33, 15.046], [3.553, 3.224, 14.568], [4.894, 1.628, 16.63], [5.093, 4.018, 20.138], [3.802, 8.029, 14.739], [6.961, 5.816, 17.086], [1.575, 10.272, 15.015], [9.779, 5.8, 18.774]]}, "run_times": ["melt and quench of 2 cells with the learned potential PET-MAD, 64 runs (173 atoms): 3,276 to 6,754 s each on 4 vCPUs (AMD EPYC).", "r²SCAN relaxation, 128 runs (173 atoms): 110 to 1,056 s each on 16 vCPUs (AMD EPYC, Intel Xeon).", "HSE06 single point, 4 runs (173 atoms): 512 to 878 s each on 16 vCPUs (AMD EPYC, Intel Xeon)."]}